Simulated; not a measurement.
{"material": "amorphous Ge₄₂As₂₄Se₃₄", "nominal_atomic_percent": {"As": 24.0, "Ge": 42.0, "Se": 34.0}, "how_its_cells_were_made": "A learned potential (a NEP) cooled 6 melts of about 100 atoms (starting temperature 1200 K) at 0.7 K/ps, under 0.3 GPa, and another, PET-MAD, annealed them. VASP, in r²SCAN+rVV10 without spin, then relaxed each glass's atoms and volume at 0 K. The melts were cooled under a load, which was chosen to bring six trial glasses near their measured densities. So fast a quench leaves more disorder than a real glass has, and the composition may really crystallise or unmix.", "cell": "Number 3 of 6. One cell's values scatter about the glass's.", "atoms_in_the_cell": {"As": 24, "Ge": 42, "Se": 34}, "structure": {"method": "A learned potential's quench, last relaxed in r²SCAN+rVV10 by our DFT code.", "cubic_cell_side_angstrom": 13.652, "positions_angstrom": {"As": [[9.35, 9.32, 13.04], [3.09, 2.31, 13.56], [6.35, 3.58, 8.66], [3.84, 0.15, 0.69], [9.08, 7.94, 5.14], [3.35, 12.18, 12.59], [0.35, 1.74, 9.2], [12.54, 1.51, 7.32], [4.17, 3.42, 1.91], [6.83, 6.21, 11.27], [4.36, 9.82, 8.35], [9.72, 7.12, 0.71], [7.18, 12.7, 8.32], [6.86, 12.25, 10.68], [10.92, 6.9, 10.13], [3.21, 0.04, 4.59], [7.59, 9.93, 5.36], [6.33, 1.69, 6.95], [5.2, 2.14, 12.06], [8.28, 9.03, 9.36], [3.73, 0.35, 8.78], [4.26, 3.23, 10.06], [6.47, 2.86, 4.83], [1.62, 8.85, 0.53]], "Ge": [[1.77, 7.29, 4.94], [8.22, 0.08, 13.01], [13.21, 12.81, 4.35], [2.67, 10.26, 2.22], [2.47, 12.7, 2.4], [4.7, 13.54, 11.0], [6.96, 4.83, 1.0], [2.16, 3.98, 3.21], [8.71, 1.78, 7.57], [10.96, 3.74, 10.68], [6.07, 10.01, 10.11], [4.77, 1.69, 3.58], [7.18, 8.17, 12.71], [10.52, 3.36, 2.48], [11.48, 3.69, 8.1], [1.36, 7.76, 10.54], [11.45, 8.32, 5.83], [12.23, 7.31, 8.05], [9.57, 1.0, 2.51], [1.0, 0.4, 5.99], [2.13, 9.7, 11.89], [4.21, 7.94, 4.64], [1.1, 12.75, 11.7], [12.18, 1.45, 10.81], [4.86, 12.12, 7.68], [1.46, 13.24, 9.26], [10.37, 9.29, 10.73], [10.56, 0.1, 8.01], [6.27, 0.16, 2.23], [10.37, 8.02, 2.97], [3.55, 7.18, 0.96], [8.36, 10.7, 7.53], [4.84, 4.55, 5.91], [4.3, 5.5, 11.06], [5.66, 8.77, 6.48], [12.34, 3.04, 4.34], [12.99, 6.62, 11.4], [12.21, 10.93, 9.75], [8.09, 6.45, 8.92], [13.25, 4.33, 0.15], [8.8, 11.3, 1.99], [12.63, 10.32, 4.59]], "Se": [[5.37, 5.99, 3.97], [7.45, 1.87, 1.01], [8.13, 2.33, 9.85], [0.4, 8.81, 8.55], [6.25, 6.66, 7.38], [8.75, 4.88, 2.81], [9.65, 3.74, 6.53], [1.66, 6.28, 2.58], [13.39, 10.76, 12.05], [11.31, 0.65, 4.42], [8.13, 13.16, 3.8], [4.83, 9.47, 2.87], [7.23, 7.46, 1.32], [13.18, 5.25, 7.35], [8.24, 4.74, 12.46], [13.48, 0.86, 12.73], [2.75, 5.51, 12.84], [2.44, 3.87, 5.53], [1.41, 9.73, 4.34], [0.97, 11.96, 7.32], [0.13, 12.72, 2.03], [13.45, 4.29, 11.18], [11.96, 6.64, 4.17], [5.12, 9.22, 12.17], [11.56, 10.05, 2.48], [10.56, 11.55, 7.02], [6.69, 12.0, 0.6], [12.59, 6.91, 0.06], [3.1, 6.62, 9.32], [4.82, 12.04, 5.28], [0.45, 2.43, 2.66], [10.97, 3.25, 0.14], [10.67, 13.16, 10.38], [10.29, 13.04, 0.79]]}}, "density": {"method": "The volume that VASP's r²SCAN+rVV10 gave after the learned potential's quench.", "known_error": "It was about 4% under the measured density in 32 chalcogenide glasses and films.", "g_per_cm3": 4.92}, "thermal_conductivity": {"method": "Calculated by the harmonic theory of Allen and Feldman, in r²SCAN+rVV10 without spin, by our plane-wave PAW DFT code. That relaxed the cell's atoms again at its volume, to 0.003 eV/Å, and found its force constants by perturbation theory, at 300 eV and Γ. They were interpolated to 4×4×4 wavevectors, with the long-ranged forces of the Born charges. A mode's diffusivity sums its couplings to the others by the heat flux, and we gave that sum's delta function a Gaussian's standard deviation of 0.46 meV, which is four spacings of the lower half of the modes. The modes have Bose–Einstein statistics, and the structure is frozen at every temperature. Anharmonicity, the long free paths of sound waves, any electrons' heat and a film's interfaces are left out.", "known_error": "It usually reads low, and it failed its check on changes. For about 35 chalcogenide glasses and films at room temperature, it gave a median of about 0.75 of the measured value, and 0.6 to 1.15 for eight in ten. Most bulk selenides read about 0.7, as did Ge₂Sb₂Te₅, the best-measured film, while one laboratory's films and two Te-rich glasses mostly read high. It followed the changes among bulk Ge–Ga–Se glasses, but among like tellurides it did worse than assuming none. Other temperatures are unchecked, and many such glasses soften or crystallise below 600 K.", "at_300_k_w_per_m_k": 0.217, "along_x_y_and_z_at_300_k_w_per_m_k": [0.214, 0.226, 0.21], "by_temperature_w_per_m_k": {"100 K": 0.189, "150 K": 0.205, "200 K": 0.211, "250 K": 0.215, "300 K": 0.217, "400 K": 0.219, "500 K": 0.219, "600 K": 0.22}}, "dielectric_response": {"method": "Perturbation theory in r²SCAN+rVV10 by our DFT code, on one shifted k-point, with the ions' part from the harmonic modes at Γ. One soft mode can dominate that part in a cell.", "known_error": "These weren't checked against measurements, and defect levels in a quenched cell's gap can inflate them. In 99 chalcogenide cells the electronic constant was a median 6% above that of a method in VASP, and the static one 9%. In this cell, the program warned that the k-points may be too few for this response.", "electronic_dielectric_constant": 13.7, "static_dielectric_constant": 21.1, "mean_born_charges_e": {"As": -0.38, "Ge": 1.93, "Se": -2.11}}, "run_times": ["r²SCAN+rVV10 relaxation, perturbation theory with a field and Allen–Feldman sums in our DFT code (100 atoms): 877 s on 16 vCPUs (AMD EPYC)."]}